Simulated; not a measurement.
{"reaction": "ZrCp(OH)3 → ZrCp(OH)2 + OH", "what": "Loss of OH from (cyclopentadienyl)trihydroxozirconium as a radical, in the gas", "ligands": {"Cp": "cyclopentadienyl", "OH": "hydroxo"}, "about": "Each species is calculated as one uncharged molecule in vacuum, in its lowest form found, whatever its form in a real solid, liquid or vapour. Molecules are chosen to fill series, and some have never been made.", "series": ["Loss of OH from MCp(OH)3 as a radical, in the gas", "Loss of X from ZrCpX3 as a radical, in the gas", "Loss of OH from Zr(OH)3Z as a radical, in the gas", "Loss of OH from Zr(OH)ₙCp₄₋ₙ as a radical, in the gas"], "method": {"program": "The DFT code, in Gaussian basis sets, with all electrons and scalar relativity (X2C).", "structures": "Shapes, conformers and spins were searched with the learned potential OrbMol-v2. The lowest few of each spin were then relaxed in PBE0-D3(BJ), which also gave the harmonic vibrations. That used x2c-TZVPPall on C and H, and the energies' basis on other atoms.", "energies": "Single points on those structures, each with a search for lower electronic states, in x2c-TZVPPall (quadruple zeta from K on) with added diffuse functions, and with no counterpoise correction. Open shells are unrestricted, and so is a singlet where that lowers it. Each species has the spin that is lowest in ωB97M-V, which is the main method. ωB97M(2) is a double hybrid. Its second-order term can fail badly for a partly filled d shell, above all in the first row.", "CCSD(T)": "On restricted Hartree–Fock orbitals, in x2c-TZVPPall, plus MP2's change on going to x2c-QZVPPall with added diffuse functions. Hf to Hg instead have cc-pwCVTZ-PP and cc-pwCVQZ-PP, with core potentials. The valence is correlated, with any shells just under it, and the rest is frozen. It isn't extrapolated to a complete basis.", "thermal_terms": "An ideal gas at 1 bar, of rigid rotors with PBE0-D3(BJ)'s unscaled harmonic vibrations. The entropy of modes under about 100 cm⁻¹ is damped by Grimme's formula. Only one conformer counts, so entropies and free energies of floppy molecules are rough. All the methods share these terms, and the spin–orbit shift.", "charges_and_bond_orders": "Intrinsic charges and spin populations come from the DFT code's own form of intrinsic atomic orbitals, and bond orders are Wiberg–Mayer indices in similar orbitals.", "spin_orbit_coupling": "Its shift is that of self-consistent two-component PBE0, in a triple-zeta basis with spin–orbit core potentials on heavy atoms. A light degenerate radical has its first-order lowering instead, and a free F, Cl or Br atom has its hydride's shift plus that lowering (an atom's from the DFT code's built-in PBE atom)."}, "check_against_measurements": "This reaction counts as unchecked, as the check had too few cases like it. On 30 measured transition metals' bond enthalpies (nearly all to F, Cl or methyl, and none of them to Zr or Hf), ωB97M-V is off by a mean of 18 kJ/mol (4.8%), and passes the marks that were set beforehand.", "check_of_the_search": "Of 139 random reactions that were searched again, with 2.5 times the effort and other random starts, 0 of 263 species and 2 of 32 saddles came out over 4 kJ/mol lower. The largest fall in a barrier was 41 kJ/mol (13%). The reaction enthalpies moved by a mean of 0.1 kJ/mol (0.04%). That leaves out 1 whose repeat hadn't ended.", "products_less_reactants": {"enthalpy_at_298_K_kJ_per_mol": {"ωB97M-V": 489.5, "PBE0-D3(BJ)": 475.3, "r²SCAN-D4": 481.1, "ωB97M(2)": 490.6, "CCSD(T)": 488.1}, "agreement": "The 5 values agree on its sign. They span 15 kJ/mol, or 3% of ωB97M-V's.", "its_parts_kJ_per_mol": {"ωB97M-V electronic energy": 497.4, "spin–orbit shift": -0.9, "PBE0-D3(BJ) zero-point energy": -10.5, "heating to 298 K": 3.4}, "PBE0-D3(BJ)_entropy_at_298_K_J_per_mol_K": 147, "ωB97M-V_Gibbs_energy_at_1_bar_kJ_per_mol": {"298 K": 446, "500 K": 416, "700 K": 388}, "D3(BJ)_dispersion's_part_of_PBE0's_value_kJ_per_mol": 6.8}, "the_broken_bond_in_PBE0-D3(BJ)": {"ligand": "OH", "distances_Å": {"Zr–O": 1.945}, "bond_order": 0.97, "relaxed_force_constant_N_per_m": 286, "ligand's_intrinsic_charge_e": -0.4, "ligand's_Bader_charge_e": -0.67, "electronic_energy_to_part_the_unrelaxed_fragments_kJ_per_mol": 521, "their_relaxation_afterwards_kJ_per_mol": {"the rest": -37, "the ligand": -1}}, "ceilings_on_the_rate": {"method": "A rough ceiling, as no path was searched: the equilibrium constant, times the rate at which the two products would rejoin if every collision of hard spheres 5 Å across did so, and at most kT/h. A barrier to rejoining, a change of spin or the need to line up makes the real rate lower, perhaps by powers of ten. It's the forward rate alone, in the high-pressure limit, so a small molecule at a reactor's pressure can be far slower, and a surface far faster. The rates aren't checked against measurements, and an error of 10 kJ/mol changes one 8-fold at 300 °C. The methods share their entropies, whose error can be tenfold too, and isn't in the spread.", "200 °C": {"log10_of_the_rate_per_s": {"ωB97M-V": -36.4, "PBE0-D3(BJ)": -34.8, "r²SCAN-D4": -35.5, "ωB97M(2)": -36.5, "CCSD(T)": -36.3}, "spread_across_methods_in_powers_of_ten": 1.7, "in_ωB97M-V": {"set_by": "the products' parting", "ΔH_kJ_per_mol": 489, "log10_of_the_prefactor_of_exp(−ΔH/RT)_per_s": 17.5}}, "300 °C": {"log10_of_the_rate_per_s": {"ωB97M-V": -27.0, "PBE0-D3(BJ)": -25.8, "r²SCAN-D4": -26.3, "ωB97M(2)": -27.2, "CCSD(T)": -26.9}, "spread_across_methods_in_powers_of_ten": 1.4, "in_ωB97M-V": {"set_by": "the products' parting", "ΔH_kJ_per_mol": 488, "log10_of_the_prefactor_of_exp(−ΔH/RT)_per_s": 17.4}}, "400 °C": {"log10_of_the_rate_per_s": {"ωB97M-V": -20.5, "PBE0-D3(BJ)": -19.4, "r²SCAN-D4": -19.8, "ωB97M(2)": -20.6, "CCSD(T)": -20.4}, "spread_across_methods_in_powers_of_ten": 1.2, "in_ωB97M-V": {"set_by": "the products' parting", "ΔH_kJ_per_mol": 487, "log10_of_the_prefactor_of_exp(−ΔH/RT)_per_s": 17.3}}}, "species": [{"species": "ZrCp(OH)3", "name": "(cyclopentadienyl)trihydroxozirconium", "formula": "C5H8O3Zr", "spin": "singlet", "starts_relaxed": {"by the learned potential": 32, "by DFT, until clearly higher": 2}, "in_PBE0-D3(BJ)": {"bonds_to_the_centre": [{"ligand": "Cp", "count": 1, "binds": "by 5 of its 5 possible donor atoms", "distances_Å": {"Zr–C": [2.533, 2.537, 2.538, 2.539, 2.54]}, "sum_of_those_bonds'_orders": 1.06, "ligand's_intrinsic_charge_e": -0.37}, {"ligand": "OH", "count": 3, "distances_Å": {"Zr–O": 1.944}, "bond_order": 0.97, "relaxed_force_constant_N_per_m": 288, "ligand's_intrinsic_charge_e": -0.4}], "angles_degrees": {"Cp–Zr–O": [113, 114], "O–Zr–O": [105]}, "centre's_charge_e": {"intrinsic": 1.59, "Bader": 2.54}, "dipole_moment_D": 2.66, "highest_filled_level_eV": -7.26, "orbital_gap_eV": 6.92, "zero_point_energy_kJ_per_mol": 318.9, "entropy_at_298_K_J_per_mol_K": 460, "strongest_harmonic_infrared_bands_[cm⁻¹,km/mol]": [[165, 205], [362, 439], [661, 297], [817, 154], [4008, 448]], "atoms_Å": "Zr 0.000 0.000 0.000; C 0.762 2.050 -1.277; C -0.376 2.452 -0.545; C -1.490 1.761 -1.057; C -1.044 0.936 -2.114; C 0.344 1.120 -2.253; H 1.774 2.388 -1.113; H -0.386 3.147 0.280; H -2.504 1.834 -0.694; H -1.658 0.268 -2.699; H 0.982 0.619 -2.964; O 1.396 -1.233 -0.558; H 2.050 -1.481 -1.202; O 0.540 0.611 1.765; H 0.741 1.340 2.342; O -1.575 -1.102 0.295; H -2.489 -1.259 0.083"}}, {"species": "ZrCp(OH)2", "name": "(cyclopentadienyl)dihydroxozirconium", "formula": "C5H7O2Zr", "spin": "doublet", "⟨S²⟩_in_ωB97M-V": 0.751, "starts_relaxed": {"by the learned potential": 32, "by DFT, until clearly higher": 1}, "in_PBE0-D3(BJ)": {"bonds_to_the_centre": [{"ligand": "Cp", "count": 1, "binds": "by 5 of its 5 possible donor atoms", "distances_Å": {"Zr–C": [2.487, 2.493, 2.508, 2.534, 2.542]}, "sum_of_those_bonds'_orders": 1.17, "ligand's_intrinsic_charge_e": -0.4}, {"ligand": "OH", "count": 2, "distances_Å": {"Zr–O": 1.933}, "bond_order": 1.02, "relaxed_force_constant_N_per_m": 351, "ligand's_intrinsic_charge_e": -0.4}], "angles_degrees": {"Cp–Zr–O": [121, 124], "O–Zr–O": [115]}, "centre's_charge_e": {"intrinsic": 1.2, "Bader": 2.0}, "centre's_intrinsic_spin_population": 1.0, "dipole_moment_D": 0.52, "highest_filled_level_eV": -4.28, "orbital_gap_eV": 3.3, "zero_point_energy_kJ_per_mol": 285.9, "entropy_at_298_K_J_per_mol_K": 424, "strongest_harmonic_infrared_bands_[cm⁻¹,km/mol]": [[262, 213], [377, 123], [668, 288], [798, 75], [4009, 352]], "atoms_Å": "Zr 0.000 0.000 0.000; C -1.815 0.665 -1.638; C -2.343 0.768 -0.327; C -2.425 -0.542 0.201; C -1.909 -1.439 -0.758; C -1.544 -0.686 -1.899; H -1.617 1.491 -2.304; H -2.682 1.673 0.152; H -2.779 -0.805 1.187; H -1.836 -2.511 -0.657; H -1.108 -1.084 -2.803; O 0.451 -0.455 1.824; H 0.486 -0.726 2.735; O 1.468 0.715 -1.040; H 1.980 1.082 -1.753"}}, {"species": "OH", "name": "hydroxyl radical", "formula": "HO", "smiles": "[OH]", "spin": "doublet", "⟨S²⟩_in_ωB97M-V": 0.753}], "run_times": ["search over shapes, conformers and spins, with the learned potential OrbMol-v2, 3 runs (2 to 17 atoms): 14 to 98 s each on 4 vCPUs (AMD EPYC, Intel Xeon).", "PBE0-D3(BJ) relaxations and vibrations, in the DFT code, 2 runs (15 to 17 atoms): 304 to 305 s each on 8 vCPUs (AMD EPYC).", "single points in four functionals, with PBE0's charges and bond orders, in the DFT code, 2 runs (15 to 17 atoms): 139 to 303 s each on 8 vCPUs (AMD EPYC).", "PBE0-D3(BJ) relaxations and vibrations, in the DFT code (2 atoms): 5 s on 4 vCPUs (AMD EPYC).", "single points in four functionals, with PBE0's charges and bond orders, in the DFT code (2 atoms): 8 s on 4 vCPUs (AMD EPYC).", "PBE0 single points without and with spin–orbit coupling, in the DFT code (17 atoms): 17 s on 8 vCPUs (Intel Xeon).", "CCSD(T) in a triple-zeta basis, and MP2 in a quadruple-zeta one, in the DFT code (17 atoms): 580 s on 16 vCPUs (AMD EPYC).", "PBE0 single points without and with spin–orbit coupling, in the DFT code, 2 runs (2 to 15 atoms): 4 to 156 s each on 4 vCPUs (AMD EPYC).", "CCSD(T) in a triple-zeta basis, and MP2 in a quadruple-zeta one, in the DFT code, in which at least one calculation stopped for want of memory (15 atoms): 151 s on 16 vCPUs (AMD EPYC).", "CCSD(T) in a triple-zeta basis, and MP2 in a quadruple-zeta one, in the DFT code (15 atoms): 784 s on 32 vCPUs (AMD EPYC).", "CCSD(T) in a triple-zeta basis, and MP2 in a quadruple-zeta one, in the DFT code (2 atoms): 3 s on 4 vCPUs (AMD EPYC).", "PBE0-D3(BJ) single points of the two unrelaxed fragments, in the DFT code (15 atoms): 22 s on 4 vCPUs (AMD EPYC)."]}